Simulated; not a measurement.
{"formula": "La5Cu2Ag", "space_group": "I4/mcm", "property": "relaxed structure and formation energy", "method": {"name": "r²SCAN", "program": "dft", "known_error": "On alloys and other crystals with few anions or none in our tests, it missed measured formation enthalpies by 0.05 eV per atom and volumes by 1.5% on average. Its competing phases and elements may have used any of our builds. Put on one zero, their energies agreed within 0.13 meV per atom in nine of ten, but about one magnetic run in fifty ended in another state."}, "notes": ["The hull is built from a list of measured and predicted phases of these elements, in the same method. Most of those were relaxed by a learned potential and then loosely by DFT, which in a few left the potential's cell as it was.", "In our tests the cohesive energies of 22 transition metals missed by 0.4 eV per atom on average, and a compound carries its elements' errors in proportion.", "The states at the Fermi level are averaged over about 0.1 eV.", "A label such as La1 counts that element's sites, in the structure's order.", "The formation energy is relative to double hcp La, fcc Cu and fcc Ag.", "Our list of phases has no other structure of this formula, so none was compared."], "caution": "Some of these results are doubtful; see the notes after them.", "values": {"formation_energy_eV_per_atom": -0.107, "energy_above_hull_meV_per_atom": 46, "cohesive_energy_eV_per_atom": 3.9, "band_gap_eV": 0.0, "states_at_fermi_level_per_eV_per_atom": 1.08, "unenhanced_sommerfeld_coefficient_mJ_per_K2_per_mol_of_atoms": 2.55, "density_g_per_cm3": 6.73, "volume_Å3_per_atom": 28.66, "magnetic_order": "ferromagnetic", "kind_of_order_is_decided_in_this_method": false, "net_moment_μB_per_formula_unit": 2.11, "dimensions_of_bonding": 3, "is_polar": false, "nearest_neighbours_Å": {"Cu–Cu": 2.54, "La–Cu": 3.02, "La–Ag": 3.29}, "neighbours": {"La1": "4 Cu at 3.02 Å, 8 La at 3.68 Å and 2 Ag at 4.02 Å", "La2": "3 Cu (2 at 3.18 and 1 at 3.31 Å), 2 Ag at 3.29 Å and 8 La at 3.47 to 4.00 Å", "Cu": "1 Cu at 2.54 Å and 8 La (2 at 3.02, 4 at 3.18 and 2 at 3.31 Å)", "Ag": "10 La (8 at 3.29 and 2 at 4.02 Å)"}, "lowest_mixture_of_other_formulas": [{"formula": "La2Cu", "space_group": "Pnma", "share_of_atoms": 0.75, "formation_energy_eV_per_atom": -0.115, "structure_is_by_analogy": true}, {"formula": "LaAg", "space_group": "Pnma", "share_of_atoms": 0.25, "formation_energy_eV_per_atom": -0.268, "structure_is_by_analogy": true}], "energy_above_that_mixture_meV_per_atom": 46}, "structure": {"cell": {"a": 7.551, "c": 16.088}, "sites": [["La", "4c", 0, 0, 0], ["La", "16l", 0.1623, 0.6623, 0.1458], ["Cu", "8h", 0.3812, 0.8812, 0], ["Ag", "4a", 0, 0, 0.25]], "relaxed_in": "r²SCAN", "before_relaxation": {"source": "a calculated one from the Alexandria database", "space_group": "I4/mcm", "cell": {"a": 7.505, "c": 16.317}, "sites": [["La", "4c", 0, 0, 0], ["La", "16l", 0.1605, 0.6605, 0.1465], ["Cu", "8h", 0.3803, 0.8803, 0], ["Ag", "4a", 0, 0, 0.25]]}}, "notes_on_the_results": {"notes": ["DFT reaches this structure both by itself and after a learned potential has taken the relaxation's first steps. No distortion of lower symmetry was looked for, except any that an order of spins or orbitals brings, so the crystal may be unstable against one.", "In a separate calculation of its elastic constants at 0 K, a strain lowered the structure's energy, so it came out mechanically unstable. These values are for it undistorted.", "The magnetic order is undecided, since the lowest states are too close to rank with confidence. DFT often gives a metal weak moments that the real one lacks, so this one's may not be real."]}, "run_times": {"relaxation_and_ground_state": ["The learned potential PET-MAD, first guess at the structure, which DFT may not use (16 atoms): 10 s on 4 vCPUs (Intel Xeon).", "r²SCAN single point, 7 runs (16 atoms): from 21 s (75 k-points, light settings) to 2.6 min (75 k-points, spin-polarised, light settings) on 4 vCPUs (Intel Xeon), summing to 8.8 min.", "r²SCAN single point, 27 runs (spin-polarised): from 30 s to 4.4 min (both of those: 16 atoms, 75 k-points, light settings) on 16 vCPUs (Intel Xeon), summing to 48 min.", "r²SCAN relaxation, 4 runs (16 atoms): from 28 s (5×5×5 k-mesh, 7 steps) to 98 s (5×5×5 k-mesh, spin-polarised, 8 steps) on 16 vCPUs (Intel Xeon), summing to 4.0 min.", "r²SCAN single point with band energies (16 atoms, 200 k-points, bands at 61 k-points, spin-polarised): 98 s on 16 vCPUs (Intel Xeon).", "Together these used 15 vCPU-hours."]}}